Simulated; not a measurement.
{"formula": "AlV2O4", "space_group": "I4_1/amd", "property": "band gap", "method": {"name": "HSE06, without phonons or spin–orbit coupling", "program": "dft", "known_error": "In our tests HSE06 left no gap in two magnets that are measured to have one of about 1 eV or more."}, "notes": ["The calculation keeps the crystal's symmetry, so it could miss a gap that needs orbitals or charges to order, or atoms to pair.", "The remaining notes are on the crystal's structure and ground state.", "r²SCAN+U can choose the wrong magnetic order, or give one to a crystal that really has none."], "caution": "The crystal's structure or ground state is in some doubt; see the notes after the results.", "structure": {"origin_choice": 2, "cell": {"a": 5.807, "c": 8.38}, "sites": [["Al", "4a", 0, 0.75, 0.125], ["V", "8d", 0, 0, 0.5], ["O", "16h", 0, -0.0014, 0.2494]], "relaxed_in": "r²SCAN+U (U = 1 eV on V)", "starting_structure": "a calculated one from the Materials Project"}, "values": {"band_gap_eV": 0.0, "sizes_of_the_largest_moments_within_atomic_spheres_μB": {"V": 1.83}}, "ground_state": {"method": "r²SCAN+U", "program": "dft", "energy_above_hull_meV_per_atom": 0, "band_gap_eV": 0.0, "magnetic_order": "antiferromagnetic"}, "notes_on_the_results": {"notes": ["The valence and conduction bands overlap, by at least 0.26 eV.", "The remaining notes are on the crystal's structure and ground state.", "The crystal comes out as a metal with its U, which suits insulators: a U favours moments, and an order of charges or orbitals that would open a gap can be missed."]}, "run_times": {"this_property": ["HSE06 single point with band energies, 2 runs (14 atoms, 5×5×5 k-mesh, spin-polarised): 3.6 min (bands at 6 k-points) and 4.2 min (bands at 7 k-points) on 16 vCPUs (AMD EPYC).", "PBEsol+U single point, 2 runs (14 atoms, 16 k-points, spin-polarised): 5 to 7 s each on 4 vCPUs (Intel Xeon).", "PBEsol+U search for the lowest filling of the orbitals (14 atoms, 16 k-points, spin-polarised, light settings): 47 s on 4 vCPUs (Intel Xeon).", "Together these used 2.1 vCPU-hours."]}}